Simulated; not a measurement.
{"formula": "TiMnNiAl", "space_group": "F-43m", "property": "optical response and colour of a metal", "method": {"name": "r²SCAN", "program": "dft", "known_error": "In our tests on 21 metals, its reflectance near 633 nm missed the measured one by 4 percentage points in the median, but by 19 to 28 in copper, TiN and AuAl₂, and in an earlier test by 38 in VN."}, "notes": ["The spectrum is that of independent particles, without local fields or spin–orbit coupling. The free electrons' damping isn't calculated, but taken as 0.1 eV. The transitions between bands are smeared by 0.1 eV, and their lifetimes, which would smooth peaks and dips, are left out.", "A reflectance is a flat surface's at normal incidence, and the colour is that of its mirror reflection in daylight. They and ε are means over polarisations. The film is free-standing and has that mean ε, and the sunlight is AM1.5G. The sphere is far smaller than the wavelength, and a value for a range is a mean over photon energy. The dip is the lowest clear local minimum from 390 to 750 nm, and its place is only rough."], "caution": "Some of these results are doubtful; see the notes after them.", "values": {"unscreened_plasma_energy_of_free_electrons_eV": null, "lowest_plasmon_eV": null, "interband_onset_eV": null, "reflectance_percent": {"450 nm": 51, "550 nm": 47, "633 nm": 60, "650 nm": 62}, "permittivity_at_633_nm": {"ε1": -2.8, "ε2": 26}, "dip_in_reflectance": {"wavelength_nm": 520, "reflectance_percent": 43}, "interband_ε2": {"0.5 eV": 19, "0.75 eV": 22, "1 eV": 40, "1.25 eV": 39, "1.5 eV": 35, "2 eV": 24, "3 eV": 31, "5 eV": 7.5}, "plasmonic_quality_−ε1/ε2_at_633_nm": 0.11, "colour_CIELAB": {"L*": 75, "a*": 12, "b*": -1, "C*": 12}, "sunlight_absorbed_by_an_opaque_piece_percent": 43, "daylight_through_a_10_nm_film_percent": 25, "absorption_of_a_small_sphere_in_water_um2_per_um3": {"400 to 700 nm": 9.3, "700 to 1350 nm": 2.6}, "mean_interband_ε2_from_800_to_2500_nm": 32}, "structure": {"cell": {"a": 5.836}, "sites": [["Ti", "4a", 0, 0, 0], ["Mn", "4c", 0.25, 0.25, 0.25], ["Ni", "4d", 0.75, 0.75, 0.75], ["Al", "4b", 0.5, 0.5, 0.5]], "relaxed_in": "r²SCAN", "starting_structure": "a calculated one from the Open Quantum Materials Database"}, "ground_state": {"method": "r²SCAN", "program": "dft", "energy_above_hull_meV_per_atom": 78, "magnetic_order": "none"}, "notes_on_the_results": {"notes": ["In this method it is a semimetal, whose few free carriers depend on how the Fermi level is smeared. Their plasma energy comes out about 0.6 eV, which is too rough to count as a value, and the plasmon gets none either.", "Up to 8 eV, the mean ε₂ of the transitions between bands has local peaks of 43 at 1.1 eV, 42 at 1.7 eV and 32 at 3.1 eV. It is already over 1 at 0.3 eV, the lowest energy that is looked at, so no onset is given.", "Between 0.5 and 5 eV, a small sphere of it in water absorbs with its most prominent peak at 2.26 eV, where its cross-section for each volume is 13 μm² per μm³ and ε is 3.3 + 15i. By 5 eV that cross-section has risen further, to 70. The sphere's plasmon needs ε₁ near −3.5 and a small ε₂.", "The remaining notes are on the crystal's structure and ground state.", "The ground state's bands, in r²SCAN, touch or overlap only slightly, and that functional can close a real gap."]}, "run_times": {"this_property": ["r²SCAN single point with independent-particle optics (4 atoms, 11×11×11 k-mesh, 32 empty bands, k·p interpolation between the k-points): 2.2 min on 4 vCPUs (AMD EPYC)."]}}